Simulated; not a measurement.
{"formula": "C2H3InO5", "space_group": "I-42d", "property": "Pockels effect", "method": {"name": "r²SCAN perturbation theory for χ⁽²⁾, the Raman tensors and the Born charges, and r²SCAN+rVV10 finite displacements for the vibrations at Γ, in a clamped cell at 0 K and at low optical frequency", "program": "The DFT code, with our own scripts for combining those by Veithen, Gonze and Ghosez's formula", "known_error": "In our tests on ten bulk crystals with gaps over 1.5 eV in r²SCAN, a main entry was typically 16% from the measured one and 0.6 to 1.3 times it, but three or four times off against films of AlN and GaN, and other entries were rougher."}, "notes": ["r is in Voigt's notation, with x, y and z along a, b and c. Symmetry gives the entries that aren't listed, and all change sign in the inverted crystal.", "Each largest value is over all polarisations of the light and directions of the field. The field's sense, which isn't given, is the one that makes r positive, and its parts' signs follow that.", "A field E changes the refractive index n by −n³rE/2.", "The groups that contain hydrogen are held in one orientation here. In a real crystal such groups often turn or are disordered, which can average their share of the effect away.", "A direction in square brackets is a lattice vector's.", "The remaining notes are on the crystal's structure and ground state.", "The gap in r²SCAN+rVV10 is typically 20 to 30% too narrow, by our tests."], "caution": "Some of these results are doubtful; see the notes after them.", "values": {"largest_r_pm_per_V": 0.23, "largest_n3r_pm_per_V": 0.99, "largest_n3r_over_the_permittivity_along_the_field_pm_per_V": 0.18, "of_the_largest_r": {"light_polarised": "at θ = 48° from z and φ = 45° from x", "field": "along [111]", "electrons_part_pm_per_V": -0.07, "ions_part_pm_per_V": 0.3, "clamped_permittivity_along_the_field": 5.61, "vibrations_that_give_most": [{"frequency_cm-1": 248, "part_pm_per_V": 0.44, "kinetic_energy": "54% on O, 19% on C and 19% on In"}, {"frequency_cm-1": 82, "part_pm_per_V": -0.39, "kinetic_energy": "61% on O and 23% on C"}, {"frequency_cm-1": 166, "part_pm_per_V": 0.32, "kinetic_energy": "66% on O, 14% on C and 12% on In"}]}, "r_pm_per_V": {"r41": 0.22, "r63": 0.14}, "electrons_parts_pm_per_V": {"r41": -0.06, "r63": -0.06}, "ions_parts_pm_per_V": {"r41": 0.28, "r63": 0.2}, "refractive_indices_for_light_polarised": {"across c": 1.613, "along c": 1.651}}, "structure": {"cell": {"a": 12.297, "c": 6.15}, "sites": [["In", "8d", 0.1444, 0.25, 0.125], ["H", "8d", 0.8804, 0.25, 0.125], ["H", "16e", 0.0624, 0.1238, 0.6654], ["C", "16e", 0.0093, 0.6436, 0.4856], ["O", "8d", 0.8013, 0.25, 0.125], ["O", "16e", 0.0025, 0.1869, 0.9482], ["O", "16e", 0.1009, 0.6213, 0.5656]], "relaxed_in": "r²SCAN+rVV10", "starting_structure": "a measured one from the Crystallography Open Database"}, "ground_state": {"method": "r²SCAN+rVV10", "program": "dft", "energy_above_hull_meV_per_atom": 96, "magnetic_order": "none"}, "notes_on_the_results": {"notes": ["The electrons' response keeps r²SCAN's own gap, which is about 5.1 eV on its k-mesh, though a mesh can miss the band edges. The cell is clamped, as above its acoustic resonances, so the part that a piezoelectric strain adds is left out.", "With the force constants stiffer by an assumed error of 0.06 eV/Å², the largest r would be about 0.32 pm/V. With them as much softer, it could change far more.", "The product n³r is largest for about the same light and field as r.", "The ratio of n³r to the clamped permittivity along the field is largest for about the same light and field as r."]}, "run_times": {"this_property": ["r²SCAN DFPT Raman tensors and χ⁽²⁾ with their ground state (44 atoms, 3×3×3 k-mesh, further k-points of its own for the field's response): 84 s on 16 vCPUs (Intel Xeon).", "r²SCAN+rVV10 finite-difference Γ-point phonons with their ground state (44 atoms, 24 k-points): 5.9 min on 16 vCPUs (Intel Xeon).", "r²SCAN DFPT permittivity and Born charges with their ground state (44 atoms, 24 k-points, further k-points of its own for the field's response): 24 s on 16 vCPUs (Intel Xeon).", "Together these used 2.1 vCPU-hours."]}}